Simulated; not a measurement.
{"material": "amorphous SiO₂/largely crystalline HfO₂ with an oxide layer of 75% Lu and 25% Ba", "family": "dipole layers between amorphous silica and largely crystalline hafnia", "design": {"dopant": "Lu", "codopant": "Ba", "share": 25}, "added_cations_1e14_per_cm2": {"Ba": 1.81, "Lu": 5.44}, "method": "Learned potentials made this structure. NEP89 quenched the two films, and PET-MAD relaxed them, and then, with every mass set to 25 u, melted the middle of the stack at 5000 K, held it at 3200 K for 4.5 ps, cooled it to 1400 K in 9 ps and then to 100 K, and relaxed it. r²SCAN at 500 eV (PAW, Γ point, dipole correction) then relaxed it for up to 12 steps, towards 0.12 eV/Å. Atoms tagged 0 stayed where the potentials put them, and those tagged 2 moved as one body. The undoped stacks' and crystalline oxides' values were calculated beforehand in the DFT code, with the same PAW files. A threshold shift is the vacuum step of a blank, which is the same stack with a layer of HfO₂, less this stack's.", "check_against_measurements": "This method missed its check: for six elements, differences between mean shifts were 0.32 V off, where 0.25 was allowed and predicting no change gives 0.44. That supports a large change's direction, and not its size. The other quantities are unchecked. No measured shift was compared for Ba. No measured shift was compared for Lu.", "limits": "There is no silicon channel, gate metal or fixed charge, and the layer was put at the interface by hand. The potentials have no explicit long-range electrostatics. PET-MAD's energies favour large dipoles more than r²SCAN's do, so it probably exaggerates differences between layers. The slab's free faces can set its gap. The melt's height is fixed by an assumed volume for each oxide, which the added thickness mostly repeats.", "note": "This is one small glass. Its step scatters from glass to glass by 0.6 to 1.2 V, depending on the layer, so only the mean of many is a prediction. A state's shares are as the DFT code divides it among the atoms, and another division would give other shares.", "zero_of_the_shifts": "The blank only adds HfO₂ to HfO₂, which should shift nothing, yet its vacuum step lies 0.26 ± 0.05 V from that of the stack with no layer, for an unknown cause. So the zero of these shifts is unsure by about that much, and those from the blank were mostly more negative than the measured ones.", "threshold_shift_of_all_cells_V": {"mean": -0.548, "standard_error": 0.073, "cells": 128, "mean_from_the_stack_with_no_layer": -0.284}, "r2SCAN": {"vacuum_step_hafnia_less_silica_eV": 0.575, "slab_gap_eV": 3.492, "highest_filled_state_shares": {"O": 0.94, "Si": 0.0, "Hf": 0.06, "Lu": 0.0, "Ba": 0.0}, "lowest_empty_state_shares": {"O": 0.71, "Si": 0.22, "Hf": 0.01, "Lu": 0.05, "Ba": 0.0}, "threshold_shift_V": -1.491, "largest_force_left_eV_per_angstrom": 0.109, "dopants": {"Ba": {"effective_coordination_number": 6.82, "oxygen_bond_angstrom": 2.763, "share_of_its_oxygens_on_Si": 0.47, "share_of_its_oxygens_on_Hf": 0.67}, "Lu": {"effective_coordination_number": 5.16, "oxygen_bond_angstrom": 2.197, "share_of_its_oxygens_on_Si": 0.54, "share_of_its_oxygens_on_Hf": 0.61}}, "Si_O_Si_bridges": 41, "oxygens_on_one_Si": 14, "O_O_bonds": 0}, "structure_from_the_learned_potentials": {"cell_angstrom": [10.5, 10.5, 30.0], "elements": "O O O O O O O O O O Si O O Si O Si O Si Si Si O O Si O Si Si O O O O O O O O O Si Si Si Si O O O O Si Si Si Si O O O O O O Si O Si Si Si O Si Si O O O Si O O O O O O O O O Hf O O Hf O O O O Hf Hf O Hf Hf O O O O O O O Hf Hf Hf O O O Hf O O O O Hf O O O O O Hf Hf O O O O Hf O O O Hf Hf O O Hf Hf O O O Hf O Hf O O Hf Hf O Hf O Hf O O O Lu O O Lu O Ba O O Lu Lu O O O O Ba O O Lu Lu", "tags": "1111110101100110011011001100011111101000000011001010110101000101010000002122121222221111211211111221122111122212122222112121221122222111112122111111111111111111111", "positions_angstrom": [[10.413, 4.375, 13.743], [1.322, 5.358, 15.812], [9.413, 9.852, 11.214], [1.159, 0.553, 10.504], [9.682, 5.074, 11.448], [8.199, 3.121, 12.647], [4.453, 9.65, 7.139], [9.645, 1.766, 14.237], [8.537, 1.467, 6.691], [8.477, 7.298, 10.764], [1.38, 4.876, 14.244], [7.376, 3.233, 5.378], [0.946, 4.693, 7.38], [3.213, 2.657, 13.157], [5.754, 0.116, 10.956], [6.876, 3.673, 9.301], [5.668, 2.308, 6.903], [3.972, 9.702, 16.956], [1.317, 2.174, 10.719], [7.638, 4.477, 6.419], [7.434, 4.801, 10.306], [6.971, 2.123, 9.855], [7.037, 1.801, 6.163], [3.736, 7.984, 9.198], [9.463, 0.889, 15.594], [10.363, 10.264, 9.916], [4.227, 7.091, 6.792], [0.634, 2.072, 6.971], [2.06, 8.692, 7.273], [0.389, 0.22, 15.867], [2.222, 3.392, 14.216], [4.162, 5.865, 10.91], [4.908, 9.508, 13.152], [10.494, 2.619, 11.571], [6.732, 7.731, 16.195], [10.15, 5.696, 7.403], [8.771, 8.418, 11.888], [1.544, 3.213, 7.709], [5.978, 0.838, 9.55], [6.539, 0.26, 5.786], [0.088, 8.867, 9.105], [5.784, 6.479, 8.768], [7.687, 3.846, 7.917], [4.573, 2.698, 8.029], [5.832, 9.277, 11.844], [4.764, 6.966, 9.966], [0.469, 8.68, 7.523], [9.09, 5.178, 6.278], [5.551, 7.938, 11.062], [5.279, 3.87, 8.943], [2.956, 0.358, 17.359], [10.352, 9.984, 6.747], [2.588, 2.43, 11.689], [4.939, 0.322, 14.136], [9.738, 0.863, 8.878], [9.702, 3.783, 12.425], [5.798, 6.813, 7.161], [8.772, 5.752, 10.324], [4.536, 1.378, 8.984], [9.944, 0.983, 7.277], [3.575, 8.362, 7.609], [7.37, 9.195, 12.389], [6.461, 5.6, 6.332], [6.251, 1.253, 13.752], [6.073, 9.755, 7.002], [4.54, 3.603, 13.018], [9.519, 5.755, 8.896], [6.605, 8.215, 6.85], [3.15, 3.108, 7.368], [6.627, 10.364, 8.418], [1.504, 2.949, 9.296], [10.481, 7.232, 7.006], [4.653, 1.281, 22.805], [8.558, 5.87, 15.803], [1.151, 8.002, 24.195], [1.148, 9.256, 22.611], [0.121, 4.206, 18.021], [6.4, 5.417, 23.094], [10.288, 5.625, 20.916], [1.153, 6.53, 22.807], [6.399, 4.043, 24.565], [8.147, 9.258, 22.612], [9.901, 5.419, 23.094], [4.653, 2.75, 24.196], [10.298, 7.881, 16.591], [1.175, 0.633, 20.288], [9.963, 5.99, 17.229], [8.431, 4.165, 19.715], [8.15, 6.533, 22.804], [6.467, 5.334, 20.953], [5.528, 3.337, 19.54], [1.154, 4.004, 22.615], [8.375, 10.263, 15.0], [6.977, 7.876, 20.279], [4.646, 5.197, 19.661], [0.995, 7.619, 20.629], [1.356, 4.61, 19.776], [2.903, 1.603, 24.622], [2.9, 4.044, 24.573], [4.404, 5.958, 15.268], [8.337, 6.307, 20.359], [9.896, 1.604, 24.622], [2.903, 6.854, 24.622], [1.082, 6.558, 18.817], [7.857, 1.58, 19.773], [6.37, 5.715, 15.866], [5.024, 9.491, 18.188], [6.4, 9.294, 24.57], [8.151, 1.286, 22.796], [4.651, 6.532, 22.803], [3.038, 4.62, 18.392], [9.898, 0.168, 23.095], [7.11, 3.196, 20.701], [6.4, 6.851, 24.621], [9.901, 6.854, 24.62], [4.657, 9.257, 22.61], [4.648, 4.005, 22.613], [2.9, 0.168, 23.094], [2.893, 7.931, 21.149], [0.491, 0.868, 18.426], [1.15, 1.28, 22.811], [4.375, 9.035, 20.568], [4.652, 8.002, 24.194], [9.48, 8.05, 20.615], [2.901, 9.295, 24.563], [8.151, 2.752, 24.191], [6.469, 7.874, 18.262], [7.712, 9.507, 18.405], [8.151, 4.01, 22.609], [6.405, 1.601, 24.619], [8.15, 8.002, 24.196], [9.899, 4.045, 24.566], [6.403, 0.165, 23.094], [2.956, 5.22, 20.881], [1.228, 9.225, 19.496], [6.487, 3.501, 13.731], [8.079, 9.71, 20.356], [6.227, 10.308, 20.986], [1.151, 2.754, 24.199], [3.078, 0.152, 20.897], [2.902, 5.416, 23.099], [9.896, 9.295, 24.567], [9.448, 7.986, 13.233], [0.95, 2.693, 20.084], [1.074, 9.468, 17.396], [6.41, 5.452, 13.672], [8.355, 6.578, 18.391], [3.117, 6.233, 16.9], [2.2, 5.832, 13.292], [1.805, 2.465, 16.692], [5.582, 5.753, 17.732], [4.884, 10.276, 15.662], [8.323, 0.798, 13.045], [4.261, 5.834, 13.025], [6.476, 3.612, 15.639], [3.633, 1.258, 13.869], [8.864, 1.765, 16.823], [4.682, 7.289, 19.384], [6.359, 1.419, 17.629], [3.042, 8.391, 16.711], [9.857, 0.227, 21.004], [8.69, 8.093, 15.243], [9.559, 2.449, 18.758]]}, "structure_after_r2SCAN": {"cell_angstrom": [10.5, 10.5, 30.0], "elements": "O O O O O O O O O O Si O O Si O Si O Si Si Si O O Si O Si Si O O O O O O O O O Si Si Si Si O O O O Si Si Si Si O O O O O O Si O Si Si Si O Si Si O O O Si O O O O O O O O O Hf O O Hf O O O O Hf Hf O Hf Hf O O O O O O O Hf Hf Hf O O O Hf O O O O Hf O O O O O Hf Hf O O O O Hf O O O Hf Hf O O Hf Hf O O O Hf O Hf O O Hf Hf O Hf O Hf O O O Lu O O Lu O Ba O O Lu Lu O O O O Ba O O Lu Lu", "tags": "1111110101100110011011001100011111101000000011001010110101000101010000002122121222221111211211111221122111122212122222112121221122222111112122111111111111111111111", "positions_angstrom": [[10.597, 4.382, 13.677], [1.609, 5.346, 15.685], [9.442, 9.852, 11.179], [1.228, 0.515, 10.434], [9.732, 5.034, 11.428], [8.368, 3.044, 12.587], [4.453, 9.65, 7.139], [10.061, 1.682, 13.903], [8.537, 1.467, 6.691], [8.501, 7.271, 10.734], [1.589, 4.839, 14.139], [7.376, 3.233, 5.378], [0.946, 4.693, 7.38], [3.372, 2.617, 13.07], [5.792, 0.044, 10.914], [6.876, 3.673, 9.301], [5.668, 2.308, 6.903], [4.378, 9.663, 16.895], [1.429, 2.127, 10.694], [7.638, 4.477, 6.419], [7.448, 4.785, 10.309], [6.968, 2.121, 9.85], [7.037, 1.801, 6.163], [3.736, 7.984, 9.198], [9.964, 0.91, 15.33], [10.396, 10.27, 9.9], [4.227, 7.091, 6.792], [0.634, 2.072, 6.971], [2.06, 8.692, 7.273], [0.878, 0.219, 15.586], [2.371, 3.342, 14.108], [4.169, 5.8, 10.855], [4.973, 9.48, 13.125], [10.632, 2.625, 11.5], [7.026, 7.653, 15.975], [10.15, 5.696, 7.403], [8.832, 8.387, 11.845], [1.544, 3.213, 7.709], [5.978, 0.838, 9.55], [6.539, 0.26, 5.786], [0.088, 8.867, 9.105], [5.784, 6.479, 8.768], [7.687, 3.846, 7.917], [4.573, 2.698, 8.029], [5.889, 9.224, 11.828], [4.749, 6.939, 9.96], [0.469, 8.68, 7.523], [9.09, 5.178, 6.278], [5.543, 7.873, 11.085], [5.279, 3.87, 8.943], [3.384, 0.307, 17.37], [10.352, 9.984, 6.747], [2.746, 2.3, 11.615], [5.134, 0.312, 14.066], [9.738, 0.863, 8.878], [9.856, 3.737, 12.409], [5.798, 6.813, 7.161], [8.801, 5.716, 10.339], [4.536, 1.378, 8.984], [9.944, 0.983, 7.277], [3.575, 8.362, 7.609], [7.43, 9.132, 12.349], [6.461, 5.6, 6.332], [6.438, 1.189, 13.591], [6.073, 9.755, 7.002], [4.668, 3.58, 12.877], [9.519, 5.755, 8.896], [6.605, 8.215, 6.85], [3.15, 3.108, 7.368], [6.627, 10.364, 8.418], [1.504, 2.949, 9.296], [10.481, 7.232, 7.006], [5.143, 1.111, 22.539], [8.903, 5.828, 15.628], [1.64, 7.832, 23.928], [1.638, 9.086, 22.345], [0.565, 4.146, 17.836], [6.889, 5.248, 22.828], [10.768, 5.496, 20.642], [1.643, 6.36, 22.541], [6.889, 3.873, 24.298], [8.637, 9.088, 22.346], [10.39, 5.249, 22.828], [5.142, 2.58, 23.93], [10.708, 7.81, 16.398], [1.671, 0.496, 20.024], [10.366, 5.898, 17.007], [8.888, 4.038, 19.51], [8.64, 6.363, 22.538], [6.919, 5.173, 20.696], [6.017, 3.141, 19.278], [1.643, 3.835, 22.348], [8.77, 10.296, 14.891], [7.36, 7.744, 20.06], [5.151, 5.004, 19.419], [1.476, 7.519, 20.391], [1.835, 4.495, 19.575], [3.392, 1.433, 24.356], [3.39, 3.874, 24.307], [4.699, 5.873, 15.232], [8.784, 6.174, 20.146], [10.385, 1.434, 24.356], [3.392, 6.684, 24.356], [1.629, 6.448, 18.551], [8.362, 1.434, 19.512], [6.726, 5.613, 15.686], [5.482, 9.39, 18.057], [6.89, 9.124, 24.304], [8.641, 1.116, 22.53], [5.14, 6.363, 22.537], [3.534, 4.486, 18.148], [10.388, -0.002, 22.829], [7.584, 3.016, 20.463], [6.889, 6.682, 24.355], [10.39, 6.684, 24.354], [5.146, 9.087, 22.343], [5.137, 3.836, 22.347], [3.39, -0.002, 22.828], [3.38, 7.767, 20.876], [0.856, 0.721, 18.192], [1.639, 1.111, 22.545], [4.868, 8.873, 20.309], [5.142, 7.832, 23.928], [9.93, 7.913, 20.351], [3.39, 9.125, 24.297], [8.64, 2.582, 23.924], [6.901, 7.696, 18.054], [8.204, 9.327, 18.135], [8.64, 3.84, 22.342], [6.895, 1.431, 24.353], [8.639, 7.833, 23.929], [10.389, 3.876, 24.3], [6.892, -0.004, 22.828], [3.46, 5.057, 20.638], [1.699, 9.098, 19.242], [6.622, 3.437, 13.537], [8.567, 9.579, 20.091], [6.724, 10.185, 20.722], [1.64, 2.584, 23.932], [3.568, -0.029, 20.641], [3.391, 5.246, 22.833], [10.385, 9.125, 24.301], [9.596, 7.979, 13.139], [1.521, 2.55, 19.755], [1.462, 9.42, 17.145], [6.631, 5.383, 13.477], [8.813, 6.497, 18.202], [3.366, 6.247, 16.878], [2.405, 5.785, 13.177], [2.383, 2.452, 16.638], [6.29, 5.543, 17.613], [5.23, 10.305, 15.592], [8.536, 0.746, 12.94], [4.471, 5.852, 12.99], [6.721, 3.501, 15.423], [3.833, 1.268, 13.862], [9.396, 1.831, 16.536], [5.046, 7.097, 18.997], [6.909, 1.255, 17.374], [3.441, 8.395, 16.534], [10.355, 0.091, 20.745], [9.002, 8.098, 15.198], [10.044, 2.364, 18.521]]}, "run_times": ["melt and quench of 2 cells with the learned potential PET-MAD, 64 runs (163 atoms): 1,997 to 6,034 s each on 4 vCPUs (AMD EPYC, Intel Xeon).", "r²SCAN relaxation, 128 runs (163 atoms): 150 to 2,032 s each on 16 vCPUs (AMD EPYC, Intel Xeon).", "HSE06 single point, 4 runs (163 atoms): 460 to 1,134 s each on 16 vCPUs (AMD EPYC, Intel Xeon)."]}